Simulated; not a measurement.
{"formula": "Sc3Ni2IrAl3", "space_group": "P-62m", "property": "relaxed structure and formation energy", "method": {"name": "r²SCAN", "program": "dft", "known_error": "On alloys and other crystals with few anions or none in our tests, it missed measured formation enthalpies by 0.05 eV per atom and volumes by 1.5% on average. Its competing phases and elements may have used any of our builds. Put on one zero, their energies agreed within 0.13 meV per atom in nine of ten, but about one magnetic run in fifty ended in another state."}, "notes": ["A learned potential took the relaxation's first steps, and DFT finished it. No distortion of lower symmetry was looked for, except any that an order of spins or orbitals brings, so the crystal may be unstable against one.", "The values with spin–orbit coupling rest on a further run, with no atom moved. All the others leave it out.", "The hull is built from a list of measured and predicted phases of these elements, in the same method. Most of those were relaxed by a learned potential and then loosely by DFT, which in a few left the potential's cell as it was.", "In our tests the cohesive energies of 22 transition metals missed by 0.4 eV per atom on average, and a compound carries its elements' errors in proportion.", "The states at the Fermi level are averaged over about 0.1 eV.", "The formation energy is relative to hcp Sc (ferromagnetic in r²SCAN, unlike the real metal; the moments lower that metal by about 40 meV per Sc atom), ferromagnetic fcc Ni, fcc Ir and fcc Al.", "Our list of phases has no other structure of this formula, so none was compared."], "values": {"formation_energy_eV_per_atom": -0.723, "energy_above_hull_meV_per_atom": 77, "cohesive_energy_eV_per_atom": 5.09, "band_gap_eV": 0.0, "states_at_fermi_level_per_eV_per_atom": 0.77, "unenhanced_sommerfeld_coefficient_mJ_per_K2_per_mol_of_atoms": 1.83, "density_g_per_cm3": 5.9, "volume_Å3_per_atom": 16.44, "magnetic_order": "none", "formation_energy_with_spin_orbit_eV_per_atom": -0.721, "band_gap_with_spin_orbit_eV": 0.0, "states_at_fermi_level_with_spin_orbit_per_eV_per_atom": 0.78, "dimensions_of_bonding": 3, "is_polar": false, "nearest_neighbours_Å": {"Ni–Al": 2.54, "Ir–Al": 2.55, "Sc–Ir": 2.76}, "neighbours": {"Sc": "1 Ir at 2.76 Å, 4 Ni at 2.78 Å, 6 Al (2 at 2.94 and 4 at 3.09 Å) and 4 Sc at 3.46 Å", "Ni": "3 Al at 2.54 Å and 6 Sc at 2.78 Å", "Ir": "6 Al at 2.55 Å and 3 Sc at 2.76 Å", "Al": "2 Ni at 2.54 Å, 2 Ir at 2.55 Å, 2 Al at 2.88 Å and 6 Sc (2 at 2.94 and 4 at 3.09 Å)"}, "shortest_distances_of_other_pairs_Å": {"Ni–Ni": 3.84, "Ir–Ir": 3.87}, "lowest_mixture_of_other_formulas": [{"formula": "ScNiAl", "space_group": "Pnma", "share_of_atoms": 0.467, "formation_energy_eV_per_atom": -0.648, "structure_is_from": "our own calculations"}, {"formula": "Sc6Ir5Al7", "space_group": "P6_3/mcm", "share_of_atoms": 0.4, "formation_energy_eV_per_atom": -1.045, "structure_is_from": "OQMD"}, {"formula": "Sc2Ni3Al", "space_group": "P6_3/mmc", "share_of_atoms": 0.133, "formation_energy_eV_per_atom": -0.597, "structure_is_from": "OQMD"}], "energy_above_that_mixture_meV_per_atom": 77}, "structure": {"cell": {"a": 6.643, "c": 3.872}, "sites": [["Sc", "3f", 0.4162, 0, 0], ["Ni", "2d", "1/3", "2/3", 0.5], ["Ir", "1a", 0, 0, 0], ["Al", "3g", 0.7497, 0, 0.5]], "relaxed_in": "r²SCAN", "before_relaxation": {"source": "a calculated one from the Open Quantum Materials Database", "space_group": "P-62m", "cell": {"a": 6.774, "c": 3.756}, "sites": [["Sc", "3f", 0.4127, 0, 0], ["Ni", "2d", "1/3", "2/3", 0.5], ["Ir", "1a", 0, 0, 0], ["Al", "3g", 0.7436, 0, 0.5]]}}, "notes_on_the_results": {"notes": ["No lower state came from starting with parallel or opposed spins. The first, coarse run had moments, which died in the relaxation."]}, "run_times": {"relaxation_and_ground_state": ["The learned potential PET-OMat, first guess at the structure, which DFT may not use (9 atoms): 9 s on 4 vCPUs (AMD EPYC).", "r²SCAN single point, 14 runs: from 9 s (9 atoms, 243 k-points, light settings) to 33 s (18 atoms, 135 k-points, spin-polarised, light settings) on 4 vCPUs (AMD EPYC), summing to 3.6 min.", "r²SCAN single point, 6 runs (spin-polarised, light settings): from 9 s (9 atoms, 243 k-points) to 21 s (18 atoms, 180 k-points) on 16 vCPUs (AMD EPYC), summing to 85 s.", "r²SCAN relaxation, 3 runs (9 atoms): from 15 s (832 k-points, 5 steps) to 25 s (360 k-points, spin-polarised, 7 steps) on 16 vCPUs (AMD EPYC), summing to 61 s.", "r²SCAN single point with band energies (9 atoms, 360 k-points, bands at 144 k-points): 23 s on 4 vCPUs (AMD EPYC).", "r²SCAN single point with density of states (9 atoms, 200 k-points, 1,600-point k-mesh for the density of states): 16 s on 4 vCPUs (AMD EPYC).", "r²SCAN+SOC single point with density of states (9 atoms, 200 k-points, 1,600-point k-mesh for the density of states): 13 s on 16 vCPUs (AMD EPYC).", "Together these used 60 vCPU-minutes."]}}